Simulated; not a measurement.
{"formula": "Dy2OS2", "space_group": "Pnma", "property": "electric field gradients and quadrupole couplings", "method": {"name": "r²SCAN", "program": "our DFT code", "known_error": "In our tests on 74 crystals, 83 quadrupole couplings of various elements lay typically 10% from the measured ones, and within 25% four times in five, though small ones can be far off."}, "notes": ["The gradients are for atoms at rest. Vzz is the tensor's principal value of largest size. A coupling is the size of eQVzz/h, for the isotope's tabulated quadrupole moment Q (Stone, IAEA, INDC(NDS)-0833, 2021). A site's number counts its element's sites in the structure's order.", "Any hyperfine field from the 4f moments of Dy is left out.", "The remaining notes are on the crystal's structure and ground state.", "Dy is calculated as trivalent, with its 4f electrons held in the core, so their moment and levels are left out. Its PAW file is pslibrary's, regenerated with an added f projector that was set by agreement with VASP.", "The gap in r²SCAN is usually too narrow, but the 4f levels that are left out, above all Pr's and Tb's, can really lie inside a wide gap, and make the real one narrower still."], "caution": "Some of these results are doubtful; see the notes after them.", "structure": {"cell": {"a": 15.536, "b": 3.796, "c": 6.727}, "sites": [["Dy", "4c", 0.0408, 0.25, 0.2054], ["Dy", "4c", 0.1645, 0.25, 0.7557], ["O", "4c", 0.0307, 0.25, 0.8689], ["S", "4c", 0.3187, 0.25, 0.5454], ["S", "4c", 0.4004, 0.25, 0.0133]], "relaxed_in": "r²SCAN", "starting_structure": "a measured one from the Crystallography Open Database"}, "values": {"sites": {"Dy1": {"Vzz_1e21_V_per_m2": null}, "Dy2": {"Vzz_1e21_V_per_m2": null}, "O": {"Vzz_1e21_V_per_m2": -0.76, "asymmetry": 0.41, "Vzz_axis": "at 36° to its shortest bond (to Dy)", "isotope": "17O", "quadrupole_coupling_size_MHz": 0.472, "highest_NQR_line_MHz": 0.137}, "S1": {"Vzz_1e21_V_per_m2": -1.48, "asymmetry": 0.26, "isotope": "33S", "quadrupole_coupling_size_MHz": 2.48, "highest_NQR_line_MHz": 1.25}, "S2": {"Vzz_1e21_V_per_m2": -1.3, "asymmetry": 0.8, "isotope": "33S", "quadrupole_coupling_size_MHz": 2.18, "highest_NQR_line_MHz": 1.2}}}, "ground_state": {"method": "r²SCAN", "program": "our DFT code", "energy_above_hull_meV_per_atom": 12, "magnetic_order_without_4f_moments": "none"}, "notes_on_the_results": {"notes": ["In 10²¹ V/m², Vzz comes out as +17.9 (asymmetry 0.43) at Dy1 and −12.2 (asymmetry 0.20) at Dy2. That isn't given as a value, since the 4f electrons are frozen as a round shell, which leaves out their own gradient.", "By Löwdin's projections, O's p orbital along the axis of Vzz holds 1.66 electrons, and the two across it 1.65 each on average. These counts move charge from anions to cations, so they compare only between sites with like neighbours, and to about 0.03 electron. In our tests an imbalance of under 0.2 electron followed the gradient poorly.", "Where the asymmetry is near 1, Vzz's sign and axis say little."]}, "run_times": {"this_property": ["Our DFT code, r²SCAN single point with electric field gradients (20 atoms, 100 k-points): 23 s on 4 vCPUs (AMD EPYC).", "Our DFT code, r²SCAN single point (20 atoms, 100 k-points): 54 s on 4 vCPUs (AMD EPYC).", "Together these used 5.1 vCPU-minutes."]}}